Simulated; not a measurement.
{"material": "amorphous Si₂₉In₂₀Te₅₁", "family": "selector and phase-change alloys", "design": {"base": "Te", "second": "In", "second_percent": 20, "third": "Si", "third_percent": 29, "fourth": null, "fourth_percent": 0}, "nominal_atomic_percent": {"In": 20.0, "Si": 29.0, "Te": 51.0}, "method": "One cell of this glass, which learned potentials quenched from the melt and DFT then relaxed. One cell's values scatter about the glass's. The melts were cooled under a load, which was chosen to bring six trial glasses near their measured densities. So fast a quench leaves more disorder than a real glass has, and the composition may really crystallise or unmix. VASP then calculated the cells in r²SCAN+rVV10 at one k-point, without spin. A learned potential proposes how the ions follow a strain or a field, and directions in which it slides are pinned. That can leave one cell's modulus a fifth too high. The moduli are Voigt's averages, an upper bound. Neighbours are counted within 0.4 Å of the sum of their covalent radii but not across four-membered rings, and their means are over the atoms. The mean bond length averages each kind of bond's median. The formation energy is from the elements' crystals and molecules, with no correction. The electrons' responses are plain r²SCAN's. The spectrum is of independent electrons on a finer mesh, with the empty bands raised by HSE06's shift. Tauc's line is fitted where α is 100,000 to 400,000 per cm. The index is at 1550 nm, from that spectrum alone. The index leaves out the defects' absorption, below the Tauc gap or under 0.25 eV in r²SCAN. A nearly gapless cell's index can be a fifth from the others'.", "check_against_measurements": {"summary": "Against measurements on chalcogenide films and glasses, this method's mean error, and its root-mean-square error in a change, were: density 3% low and 4% (32 cases, and 1 with no value); Young's modulus 14% low and 20% (32 cases); index 7% high and 11% (18 cases); dielectric constant κ 4% high and 24% (8 cases, and 2 with no value); Tauc gap 22% low and 29% (27 cases). Over amorphous materials of all sorts, they were 1% high and 2% for 50 bond lengths, and 1% high and 13% for 53 coordination numbers. Between like materials the Tauc gap did no better than predicting no change. There were too few cases to judge dielectric constant κ. No formation energy or thermal conductivity was compared.", "properties": {"density": {"bar": "met", "least_change_taken_as_resolved": "10%"}, "Young's modulus": {"bar": "missed, with an error in a change of 20%, against a bar of 13% and 44% for predicting no change", "least_change_taken_as_resolved": "22%"}, "refractive index": {"bar": "missed, with an error in a change of 11%, against a bar of 3.5% and 22% for predicting no change", "least_change_taken_as_resolved": "13%"}, "mean bond length": {"bar": "missed, with an error in a change of 2.7% among films, against a bar of 2% and 22% for predicting no change", "least_change_taken_as_resolved": "4%"}, "mean coordination number": {"bar": "missed, with an error in a change of 13% (15% among films), against a bar of 10% and 69% for predicting no change", "least_change_taken_as_resolved": "17%"}}, "failed": {"Tauc gap, between like materials": "an error in a change of 29%, against a bar of 9% and 24% for predicting no change"}}, "atoms_in_the_cell": {"In": 20, "Si": 29, "Te": 51}, "density_g_per_cm3": 4.857, "youngs_modulus_gpa": 26.122, "mean_coordination": 2.98, "mean_bond_length_angstrom": 2.655, "formation_energy_ev_per_atom": -0.105, "static_dielectric_constant": 16.727, "refractive_index": 3.528, "tauc_gap_ev": 0.828, "bulk_modulus_gpa": 18.647, "shear_modulus_gpa": 10.313, "electronic_dielectric_constant": 10.573, "hse06_gap_between_levels_at_gamma_ev": 0.93, "failures": [], "structure_from_the_learned_potential": {"cubic_cell_side_angstrom": 14.76, "positions_angstrom": {"In": [[8.317, 3.494, 9.428], [4.713, 5.83, 3.542], [10.516, 12.597, 10.702], [10.196, 3.503, 7.32], [2.741, 2.709, 10.595], [2.812, 4.172, 14.659], [10.711, 5.547, 12.581], [14.414, 5.971, 9.83], [11.845, 5.747, 6.605], [10.986, 7.727, 10.729], [2.332, 13.438, 13.516], [4.837, 8.166, 9.699], [5.598, 11.172, 13.118], [13.562, 7.66, 14.068], [14.228, 5.773, 3.265], [12.425, 0.071, 12.737], [12.221, 14.042, 7.294], [7.318, 6.042, 11.973], [6.348, 3.689, 4.229], [7.085, 5.443, 0.811]], "Si": [[5.883, 11.195, 5.343], [4.765, 12.127, 8.934], [4.363, 9.652, 6.249], [3.12, 10.781, 7.939], [1.134, 12.475, 3.409], [1.967, 10.018, 0.673], [6.858, 3.179, 14.221], [4.906, 12.025, 3.391], [1.163, 11.765, 6.992], [8.785, 6.031, 4.186], [13.014, 9.301, 7.07], [3.197, 13.627, 3.46], [8.648, 14.59, 5.287], [5.841, 14.409, 0.668], [8.543, 12.894, 3.567], [6.015, 12.759, 7.059], [5.038, 0.046, 6.579], [2.7, 9.098, 4.679], [9.596, 12.239, 14.69], [13.579, 3.238, 14.666], [5.477, 1.004, 8.64], [0.82, 2.981, 6.72], [3.008, 0.12, 5.458], [11.098, 10.753, 13.718], [8.172, 13.563, 7.379], [6.679, 12.699, 2.042], [0.898, 10.65, 4.908], [1.027, 14.064, 6.374], [14.333, 3.257, 12.47]], "Te": [[10.795, 8.439, 7.933], [8.566, 7.266, 14.125], [11.744, 9.224, 0.755], [5.489, 13.927, 12.992], [6.318, 10.654, 10.385], [2.333, 6.619, 4.796], [9.248, 13.957, 12.949], [5.431, 3.454, 9.013], [13.935, 11.206, 8.483], [4.615, 2.499, 13.284], [1.338, 5.042, 12.365], [4.371, 6.319, 0.773], [6.982, 7.585, 3.345], [14.261, 14.179, 4.331], [0.757, 3.169, 1.543], [2.993, 10.035, 13.168], [9.589, 9.953, 11.84], [8.703, 3.307, 12.348], [10.58, 1.421, 5.276], [0.345, 0.931, 8.164], [5.741, 7.764, 7.104], [7.854, 4.986, 6.285], [7.719, 1.265, 0.911], [12.196, 5.326, 0.313], [0.993, 7.76, 1.06], [7.528, 10.736, 0.587], [13.6, 3.49, 5.328], [1.805, 4.658, 8.338], [0.328, 11.92, 1.082], [9.846, 11.83, 7.995], [12.655, 3.873, 10.655], [10.613, 13.011, 2.135], [11.409, 0.502, 10.13], [13.25, 9.898, 4.599], [2.715, 2.601, 5.034], [3.695, 14.29, 9.801], [12.967, 11.976, 12.474], [13.83, 8.358, 11.369], [3.911, 9.794, 2.44], [2.219, 9.12, 9.547], [0.436, 0.937, 12.166], [8.781, 4.025, 2.641], [6.383, 0.838, 4.539], [4.622, 6.28, 11.676], [3.532, 0.431, 1.474], [7.794, 0.304, 9.389], [8.307, 10.644, 4.718], [11.028, 7.086, 4.182], [8.397, 6.545, 9.52], [12.015, 1.374, 0.422], [14.348, 7.169, 7.184]]}}, "structure_relaxed_by_dft": {"cubic_cell_side_angstrom": 14.87, "positions_angstrom": {"In": [[8.729, 3.809, 9.313], [4.767, 5.765, 3.67], [10.54, 12.744, 10.741], [11.152, 2.615, 7.511], [2.939, 2.872, 10.616], [2.75, 4.208, 14.836], [10.652, 5.61, 12.878], [14.432, 5.962, 9.882], [11.568, 5.892, 7.05], [11.004, 7.679, 10.903], [1.993, 12.927, 12.895], [4.948, 8.265, 9.761], [5.546, 11.219, 13.15], [13.636, 7.765, 14.255], [14.154, 5.981, 3.703], [12.73, 0.182, 12.814], [12.272, 14.119, 7.303], [7.331, 6.084, 12.015], [6.518, 3.719, 4.403], [7.112, 5.534, 0.914]], "Si": [[5.923, 11.308, 5.362], [4.875, 12.331, 8.945], [4.453, 9.741, 6.308], [3.237, 10.921, 7.988], [1.181, 12.554, 3.449], [2.023, 9.976, 0.793], [6.828, 3.249, 14.428], [4.888, 12.1, 3.408], [1.273, 11.851, 7.018], [8.967, 5.985, 4.236], [13.208, 9.41, 7.19], [3.217, 13.742, 3.513], [8.685, 14.655, 5.084], [5.687, 14.517, 0.677], [8.473, 12.96, 3.435], [6.113, 12.916, 7.036], [5.133, 0.1, 6.556], [2.774, 9.157, 4.739], [9.533, 12.357, 14.671], [13.654, 3.296, 14.829], [5.625, 1.132, 8.583], [0.774, 2.919, 6.837], [3.062, 0.1, 5.534], [11.12, 10.901, 13.783], [8.28, 13.73, 7.238], [6.598, 12.761, 1.964], [0.97, 10.712, 4.941], [1.099, 14.135, 6.436], [14.508, 3.309, 12.649]], "Te": [[10.979, 8.764, 8.133], [8.513, 7.369, 14.222], [11.752, 9.387, 0.742], [5.125, 13.964, 13.143], [6.406, 10.813, 10.407], [2.383, 6.697, 4.881], [9.038, 14.0, 12.896], [5.53, 3.548, 8.947], [14.115, 11.434, 8.491], [4.6, 2.543, 13.464], [1.328, 5.153, 12.553], [4.311, 6.333, 0.9], [7.078, 7.499, 3.362], [14.391, 14.213, 4.407], [0.681, 3.261, 1.644], [3.051, 9.78, 13.384], [9.688, 10.033, 11.884], [8.591, 3.43, 12.489], [10.721, 1.089, 4.753], [0.346, 0.825, 8.255], [5.835, 7.844, 7.133], [8.235, 4.811, 6.363], [7.662, 1.193, 0.843], [12.275, 5.401, 0.41], [0.81, 7.86, 1.34], [7.451, 10.813, 0.504], [13.595, 3.43, 5.526], [1.75, 4.679, 8.379], [0.578, 12.055, 1.029], [9.909, 11.967, 7.953], [12.734, 3.889, 10.904], [10.527, 13.156, 2.004], [11.611, 0.498, 10.22], [13.441, 9.944, 4.679], [2.692, 2.573, 5.161], [3.844, 14.511, 9.813], [13.003, 12.156, 12.585], [13.904, 8.331, 11.498], [4.013, 9.81, 2.496], [2.325, 9.311, 9.639], [0.615, 0.994, 12.401], [8.901, 3.986, 2.658], [6.377, 0.857, 4.442], [4.622, 6.354, 11.743], [3.471, 0.52, 1.593], [8.012, 0.471, 9.159], [8.308, 10.722, 4.656], [11.135, 7.173, 4.272], [8.405, 6.934, 9.627], [11.996, 1.456, 0.36], [14.493, 7.271, 7.307]]}}, "run_times": ["melt and quench on a learned NEP in LAMMPS, and an anneal on PET-MAD-S 1.6, 6 runs (100 atoms): 815 to 931 s each on 4 vCPUs (AMD EPYC, Intel Xeon).", "r²SCAN+rVV10 relaxation in VASP, 6 runs (100 atoms): 736 to 1,547 s each on 16 vCPUs (AMD EPYC, Intel Xeon).", "r²SCAN response to a field in VASP, with no result: 99 s on 16 vCPUs (AMD EPYC).", "r²SCAN+rVV10 elastic constants in VASP, 6 runs (100 atoms): 789 to 2,613 s each on 16 vCPUs (AMD EPYC, Intel Xeon).", "HSE06 levels in VASP, 4 runs (100 atoms): 139 to 210 s each on 16 vCPUs (AMD EPYC, Intel Xeon).", "r²SCAN optical spectrum in VASP, 4 runs (100 atoms): 329 to 522 s each on 16 vCPUs (AMD EPYC, Intel Xeon).", "r²SCAN response to a field in VASP, 3 runs (100 atoms): 1,529 to 2,437 s each on 16 vCPUs (AMD EPYC, Intel Xeon).", "r²SCAN+rVV10 force constants in VASP, 3 runs (100 atoms): 488 to 1,275 s each on 16 vCPUs (AMD EPYC, Intel Xeon)."]}